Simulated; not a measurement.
{"material": "amorphous C₅₃Si₄₇ at 2.746 g/cm³", "family": "covalent amorphous films", "design": {"base": "C", "second": "Si", "second_percent": 47, "third": null, "third_percent": 0, "fourth": null, "fourth_percent": 0, "packing": 105}, "nominal_atomic_percent": {"C": 53.0, "Si": 47.0}, "method": "One cell of this glass, which learned potentials quenched from the melt and DFT then relaxed. One cell's values scatter about the glass's. Springs hindered gas molecules from forming while it was hot, and where there is Si they also hinder any O from bonding to C or H. The density is an input. So fast a quench leaves far more dangling bonds than a real film has, and the composition may really crystallise or unmix. VASP then calculated the cells in r²SCAN+rVV10 at one k-point, without spin. A cell counts as relaxed if no force is over 0.15 eV/Å. A learned potential proposes how the ions follow a strain or a field, and directions in which it slides are pinned. That can leave one cell's modulus a fifth too high. The moduli are Voigt's averages, an upper bound. Neighbours are counted within 0.4 Å of the sum of their covalent radii but not across four-membered rings, and their means are over the atoms other than hydrogen. The mean bond length averages each kind of bond's median, and leaves out bonds to hydrogen. The formation energy is from the elements' crystals and molecules, whose runs had their own cutoff and k-meshes, with no correction. The electrons' responses are plain r²SCAN's. The spectrum is of independent electrons on a finer mesh, with the empty bands raised by HSE06's shift. The index is at 633 nm, from ε∞ in a finite field, with that spectrum's dispersion. A defect's absorption can pull a cell's index below √ε∞.", "check_against_measurements": {"summary": "Against measurements on deposited films, at their measured densities, this method's mean error, and its root-mean-square error in a change, were: Young's modulus 15% high and 31% (9 cases, and 4 with no value); index 31% high and 76% (10 cases, and 7 with no value); dielectric constant κ 4% low and 23% (13 cases, and 1 with no value). Over amorphous materials of all sorts, they were 1% high and 2% for 50 bond lengths, and 1% high and 13% for 53 coordination numbers. The index did no better than predicting no change. No formation energy or thermal conductivity was compared.", "properties": {"Young's modulus": {"bar": "missed, with an error in a change of 31%, against a bar of 22% and 143% for predicting no change", "least_change_taken_as_resolved": "37%"}, "dielectric constant κ": {"bar": "missed, with an error in a change of 23%, against a bar of 15% and 40% for predicting no change", "least_change_taken_as_resolved": "27%"}, "mean bond length": {"bar": "missed, with an error in a change of 2.7% among films, against a bar of 2% and 22% for predicting no change", "least_change_taken_as_resolved": "4%"}, "mean coordination number": {"bar": "missed, with an error in a change of 13% (15% among films), against a bar of 10% and 69% for predicting no change", "least_change_taken_as_resolved": "17%"}}, "failed": {"refractive index": "an error in a change of 76%, against a bar of 3.5% and 18% for predicting no change"}}, "atoms_in_the_cell": {"C": 53, "Si": 47}, "density_g_per_cm3": 2.746, "youngs_modulus_gpa": 281.283, "mean_coordination": 3.92, "mean_bond_length_angstrom": 1.919, "formation_energy_ev_per_atom": 0.178, "pressure_gpa": -11.981, "bulk_modulus_gpa": 129.358, "shear_modulus_gpa": 123.631, "hse06_gap_between_levels_at_gamma_ev": 0.252, "failures": ["It gave no response to a field. Its gap in r²SCAN is under 0.25 eV, which is too narrow for a finite field."], "structure_from_the_learned_potential": {"cubic_cell_side_angstrom": 10.577, "positions_angstrom": {"C": [[8.458, 2.144, 2.709], [5.55, 6.442, 7.477], [6.443, 3.815, 8.799], [4.85, 5.713, 4.669], [6.562, 1.557, 6.48], [1.615, 9.664, 0.613], [3.53, 8.686, 8.699], [6.652, 4.198, 3.099], [7.577, 4.757, 6.022], [1.727, 3.577, 8.459], [9.725, 9.412, 9.357], [8.47, 4.08, 0.402], [4.206, 4.857, 1.701], [10.136, 6.468, 6.189], [3.435, 0.521, 6.124], [9.781, 4.83, 3.445], [9.229, 3.495, 7.924], [4.207, 3.524, 6.713], [1.672, 0.598, 8.565], [7.578, 9.711, 1.1], [8.872, 9.977, 1.74], [10.413, 1.709, 0.188], [5.838, 3.083, 3.859], [1.927, 6.416, 3.668], [2.832, 0.497, 3.169], [4.638, 9.974, 0.791], [8.77, 9.768, 6.433], [1.11, 4.7, 0.932], [5.892, 7.509, 2.458], [9.133, 7.054, 1.029], [5.947, 10.559, 3.704], [3.386, 8.768, 3.395], [3.67, 5.462, 9.237], [5.966, 2.14, 0.961], [2.88, 2.098, 0.639], [1.073, 3.213, 5.709], [4.605, 1.267, 8.849], [0.713, 1.894, 2.913], [8.396, 6.437, 8.674], [3.215, 7.188, 0.837], [7.796, 1.234, 9.264], [1.71, 1.111, 3.712], [8.57, 2.418, 4.156], [10.196, 8.044, 3.895], [0.955, 6.864, 9.214], [6.294, 6.606, 10.377], [6.594, 9.336, 8.695], [7.242, 7.655, 5.098], [0.69, 1.013, 7.404], [4.148, 8.436, 4.572], [2.593, 6.209, 6.671], [1.158, 8.891, 6.879], [0.992, 8.895, 1.681]], "Si": [[7.996, 10.062, 9.81], [0.499, 0.028, 9.994], [1.528, 8.278, 3.304], [3.019, 0.273, 1.278], [4.865, 9.897, 9.393], [6.831, 1.571, 4.566], [3.82, 6.91, 7.961], [7.365, 3.199, 1.685], [10.31, 9.918, 7.33], [4.519, 6.022, 0.171], [10.47, 3.112, 4.141], [2.265, 8.118, 10.087], [4.697, 1.653, 7.006], [6.075, 0.24, 1.696], [9.764, 5.183, 1.446], [4.906, 3.972, 5.095], [2.461, 5.74, 1.93], [9.071, 2.624, 9.725], [0.291, 2.828, 7.421], [7.221, 7.642, 1.119], [6.706, 7.382, 8.64], [5.471, 5.658, 2.918], [4.311, 8.362, 1.758], [8.992, 5.412, 7.194], [6.058, 8.556, 4.08], [7.454, 3.236, 7.227], [2.547, 9.825, 7.513], [1.01, 7.14, 7.189], [7.425, 0.033, 7.363], [3.296, 6.699, 4.993], [7.461, 5.166, 9.801], [4.112, 10.452, 4.424], [8.963, 8.228, 5.417], [1.18, 2.727, 1.168], [6.366, 6.247, 5.815], [4.375, 3.01, 1.443], [1.744, 1.37, 5.673], [2.396, 4.226, 6.771], [9.719, 1.109, 1.909], [8.124, 4.275, 4.263], [9.747, 7.452, 9.697], [0.076, 6.263, 4.344], [6.145, 2.099, 9.624], [4.979, 4.683, 8.096], [2.79, 1.975, 9.264], [9.847, 8.453, 2.093], [1.758, 5.103, 9.612]]}}, "structure_relaxed_by_dft": {"cubic_cell_side_angstrom": 10.577, "positions_angstrom": {"C": [[8.46, 2.115, 2.725], [5.543, 6.439, 7.479], [6.447, 3.81, 8.806], [4.84, 5.722, 4.674], [6.571, 1.578, 6.462], [1.614, 9.659, 0.597], [3.528, 8.681, 8.702], [6.635, 4.21, 3.088], [7.568, 4.748, 6.033], [1.744, 3.564, 8.463], [9.731, 9.415, 9.318], [8.475, 4.057, 0.416], [4.205, 4.863, 1.697], [10.113, 6.505, 6.193], [3.468, 0.514, 6.087], [9.773, 4.831, 3.459], [9.229, 3.483, 7.921], [4.217, 3.524, 6.714], [1.694, 0.598, 8.565], [7.614, 9.709, 1.06], [8.848, 9.959, 1.852], [10.412, 1.696, 0.18], [5.77, 3.07, 3.82], [1.92, 6.409, 3.669], [2.829, 0.544, 3.131], [4.643, 9.972, 0.781], [8.776, 9.806, 6.395], [1.1, 4.702, 0.931], [5.896, 7.526, 2.459], [9.122, 7.044, 1.038], [5.945, 10.554, 3.685], [3.391, 8.746, 3.449], [3.66, 5.466, 9.248], [5.98, 2.116, 0.952], [2.893, 2.112, 0.647], [1.113, 3.217, 5.707], [4.602, 1.274, 8.841], [0.695, 1.906, 2.896], [8.399, 6.424, 8.691], [3.205, 7.204, 0.864], [7.79, 1.229, 9.211], [1.722, 1.151, 3.689], [8.591, 2.427, 4.143], [10.201, 8.062, 3.923], [0.955, 6.868, 9.22], [6.281, 6.593, 10.385], [6.6, 9.337, 8.683], [7.268, 7.632, 5.098], [0.691, 0.997, 7.388], [4.145, 8.35, 4.574], [2.574, 6.186, 6.692], [1.168, 8.896, 6.844], [0.953, 8.929, 1.694]], "Si": [[8.002, 10.067, 9.792], [0.513, 0.027, 9.97], [1.509, 8.284, 3.327], [3.012, 0.283, 1.245], [4.867, 9.9, 9.381], [6.788, 1.583, 4.543], [3.811, 6.904, 7.97], [7.35, 3.179, 1.682], [10.313, 9.912, 7.338], [4.504, 6.019, 0.189], [10.485, 3.124, 4.158], [2.263, 8.121, 10.088], [4.709, 1.655, 6.995], [6.083, 0.233, 1.667], [9.765, 5.179, 1.451], [4.889, 3.981, 5.095], [2.463, 5.732, 1.929], [9.069, 2.608, 9.724], [0.302, 2.822, 7.427], [7.217, 7.633, 1.111], [6.7, 7.369, 8.649], [5.459, 5.675, 2.914], [4.32, 8.384, 1.759], [8.983, 5.415, 7.197], [6.078, 8.548, 4.088], [7.455, 3.234, 7.23], [2.545, 9.823, 7.522], [1.008, 7.148, 7.198], [7.444, 0.094, 7.372], [3.26, 6.655, 5.023], [7.455, 5.156, 9.813], [4.102, 10.515, 4.362], [8.98, 8.2, 5.437], [1.182, 2.73, 1.154], [6.359, 6.244, 5.818], [4.398, 2.992, 1.517], [1.753, 1.359, 5.672], [2.412, 4.22, 6.781], [9.745, 1.091, 1.911], [8.099, 4.301, 4.265], [9.746, 7.449, 9.7], [0.08, 6.265, 4.348], [6.142, 2.094, 9.616], [4.985, 4.684, 8.104], [2.802, 1.995, 9.264], [9.822, 8.409, 2.137], [1.757, 5.103, 9.617]]}}, "run_times": ["melt and quenches on learned NEPs in LAMMPS, and an anneal on PET-MAD-S 1.6, 6 runs (100 atoms): 4,936 to 5,746 s each on 4 vCPUs (AMD EPYC).", "r²SCAN+rVV10 relaxation in VASP, 5 runs (100 atoms): 515 to 821 s each on 16 vCPUs (AMD EPYC).", "a step, with no result, 3 runs: 54 to 62 s each on 16 vCPUs (AMD EPYC, Intel Xeon).", "r²SCAN+rVV10 elastic constants in VASP, 5 runs (100 atoms): 575 to 964 s each on 16 vCPUs (AMD EPYC).", "HSE06 levels in VASP, 3 runs (100 atoms): 99 to 679 s each on 16 vCPUs (AMD EPYC).", "r²SCAN optical spectrum in VASP, 3 runs (100 atoms): 571 to 1,218 s each on 16 vCPUs (AMD EPYC)."]}